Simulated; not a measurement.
{"formula": "KCu4AsS4", "space_group": "P2_1", "property": "an insulator's quasiparticle gap, as photoemission measures it", "method": {"name": "G₀W₀, starting from the crystal as relaxed in r²SCAN", "program": "dft", "settings": {"start": "r²SCAN"}, "as_run": ["G₀W₀ from r²SCAN, by the DFT code, on the structure that r²SCAN relaxed in the DFT code, with the screening's full dependence on frequency and without spin–orbit coupling or phonons."], "by_quantity": ["band gap, least direct gap: G₀W₀ from r²SCAN"], "in_general": "One step of many-body perturbation theory corrects a starting functional's band edges for screened exchange and correlation. Excitons, phonons and spin–orbit coupling, which usually lower absorption edges, are left out. Started from r²SCAN it averaged 0.1 eV above 24 simple solids' measured gaps, and started from HSE06 0.3, scattering by 0.2. Those tests extrapolated the basis, where this calculation takes the DFT code's correction for it, and their errors needn't hold where compact d or f levels form a band edge. The DFT code calculates the quasiparticle levels. Our own scripts extrapolate them in k-points, apply the DFT code's correction for the incomplete basis, interpolate the corrections onto the crystal's denser bands, and for heavy atoms may estimate spin–orbit coupling from its effect in r²SCAN."}, "notes": ["G₀W₀ from r²SCAN, by the DFT code, on the structure that r²SCAN relaxed in the DFT code, with the screening's full dependence on frequency and without spin–orbit coupling or phonons."], "caution": "Some of these results are doubtful; see the notes after them.", "values": {"band_gap_by_G₀W₀_from_r²SCAN_in_eV": 2.25, "least_direct_gap_by_G₀W₀_from_r²SCAN_in_eV": 2.27, "excess_of_the_least_direct_gap_over_the_band_gap_by_G₀W₀_from_r²SCAN_in_eV": 0.02}, "structure": {"cell": {"a": 6.498, "b": 6.388, "c": 9.571, "beta": 102.97}, "sites": [["K", "2a", 0.1749, 0, 0.1363], ["Cu", "2a", 0.1347, 0.4907, 0.3889], ["Cu", "2a", 0.2065, 0.143, 0.5462], ["Cu", "2a", 0.4242, 0.1156, 0.8739], ["Cu", "2a", 0.48, 0.8543, 0.514], ["As", "2a", 0.3014, 0.6392, 0.7474], ["S", "2a", 0.0375, 0.4421, 0.6017], ["S", "2a", 0.1138, 0.9059, 0.8082], ["S", "2a", 0.3438, 0.4379, 0.9481], ["S", "2a", 0.4391, 0.622, 0.341]], "relaxed_in": "r²SCAN", "starting_structure": "a measured one from the Crystallography Open Database"}, "notes_on_the_results": {"notes": ["Band gap by G₀W₀: 2.25 eV, indirect, from Γ to the zone-boundary point k = (0, 0, 0.5). The least direct gap is 2.27 eV, at a point near k = (0.2, 0, −0.17). Other k-points, in another valley or along a flat band, lie so near an edge in energy that whether the gap is direct is too close to tell. Taken at face value, the valence band is 0.02 eV lower at a point near k = (0.27, 0, −0.25) than at Γ, and the conduction band is 0.02 eV higher at a point near k = (0.2, 0, −0.25) than at the zone-boundary point k = (0, 0, 0.5). Here k is in the reciprocal axes of the conventional cell.", "In r²SCAN, G₀W₀'s two edge states lie 1.44 eV apart. With bare exact exchange in place of r²SCAN's exchange and correlation they would lie 9.8 eV apart, so screening takes back 7.5 eV. The quasiparticles' weights Z are 0.70 at the top and 0.77 at the bottom.", "Convergence: 16 k-points, with the screening and the empty bands cut off at 100 eV, give an unconverged 1.82 eV between the final edge states. Extrapolating the mesh, from 8 and 16 points, changes that by −0.01 eV. The DFT code's own correction for the incomplete basis, taken from two further runs on that finer mesh, one without it and one with it and with the program's own choice of bands and screening cutoff, changes those states' separation by +0.43 eV. The numerical error is about ±0.25 eV, mostly from the basis. That error's share from the basis isn't measured for this crystal, but is taken as 40% of the correction, and at least 0.25 eV.", "The compact d levels of Cu converge very slowly with the basis in GW, so where they form a band edge, the gap rests on the DFT code's correction for that basis, and may be off by a few tenths of an eV. Spin–orbit coupling narrows r²SCAN's gap by 0.03 eV."], "on_the_method": {"caveats": ["The compact d levels of Cu converge very slowly with the basis in GW, so where they form a band edge, the gap rests on the DFT code's correction for that basis, and may be off by a few tenths of an eV.", "The numerical error is about ±0.25 eV, mostly from the basis. That error's share from the basis isn't measured for this crystal, but is taken as 40% of the correction, and at least 0.25 eV."], "uncertainty_of_the_calculation": {"band gap": "0.25 eV"}}}, "run_times": {"this_calculation": ["G₀W₀@r²SCAN quasiparticle energies with their ground state, 2 runs (20 atoms, 1,003 bands, 100 eV screening cutoff): 35 s (8 k-points) and 1.8 min (16 k-points) on 16 vCPUs.", "G₀W₀@r²SCAN quasiparticle energies without the basis correction, with their ground state (20 atoms, 16 k-points, 1,003 bands, 100 eV screening cutoff): 52 s on 16 vCPUs (Intel Xeon).", "G₀W₀@r²SCAN quasiparticle energies with the basis correction, with their ground state (20 atoms, 16 k-points, 638 bands, 100 eV screening cutoff): 61 s on 16 vCPUs (Intel Xeon).", "r²SCAN single point with band energies, 2 runs (20 atoms, 24 k-points): 25 s (bands at 3 k-points) and 26 s (bands at 2 k-points) on 4 vCPUs (Intel Xeon).", "r²SCAN+SOC single point with band energies (20 atoms, 24 k-points, with a search for the band edges over many further k-points): 55 s on 16 vCPUs (Intel Xeon).", "Together these used 87 vCPU-minutes."]}}